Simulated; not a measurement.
{"formula": "Fe2GeO4", "space_group": "I4_1/a", "property": "surface energy and band edges", "of": {"face": "(0 0 1)", "termination": "half a plane of Fe2O4, with Ge at 1.04 Å, Fe2O4 at 2.09 Å and Ge at 3.15 Å beneath it as cut"}, "method": {"name": "r²SCAN+U (U = 2.5 eV on Fe) on a slab", "program": "dft", "known_error": "Magnets with a gap are untested, and on ten faces of other crystals ionisation energies were on average 0.8 eV too low in r²SCAN and 0.4 eV off in HSE06, and up to 1.7 and 1.1 too low. No slab in those tests had a U."}, "notes": ["Those differ slightly, which adds to the error of any difference between the runs, and can by itself fail a check.", "The slab was started in the crystal's magnetic order, and no other was tried at the face.", "The moments are sizes, for each element's outermost atoms, however deep those lie. Each is within a sphere whose radius is about 0.4 of its atom's shortest bond, so a change in that bond at the face changes the value by that alone.", "The cut leaves half of one plane on each side, and a face that ends in a whole plane can have very different values.", "The cut breaks 28.2 Fe–O (2.11 to 2.15 Å) bonds per nm², for the two new faces together.", "The slab is bare and stoichiometric. A learned potential (PET-OMat) chose its cut and starting positions, from which r²SCAN+U relaxed it, with its middle held. A reconstruction may have been missed.", "The remaining notes are on the crystal's structure and ground state.", "In our tests on oxides, the gap in r²SCAN with a U missed measured ones by 0.5 eV on average, and was about as often too wide as too narrow.", "r²SCAN+U can choose the wrong magnetic order, or give one to a crystal that really has none.", "With a U, an order of the d orbitals can distort a crystal far more than it really does."], "caution": "Some of these results are doubtful; see the notes after them.", "structure": {"origin_choice": 2, "cell": {"a": 5.953, "c": 8.469}, "sites": [["Fe", "8c", 0, 0, 0], ["Ge", "4b", 0, 0.25, 0.625], ["O", "16f", 0.0054, 0.0062, 0.7463]], "relaxed_in": "r²SCAN+U (U = 2.5 eV on Fe)", "starting_structure": "a measured one from the Crystallography Open Database", "slab": {"atoms": 140, "thickness_A": 21.2, "surface_cell": {"a": 8.43, "b": 8.41, "gamma": 89.9}}}, "values": {"surface_energy_J_per_m2": 1.16, "ionisation_energy_eV": 6.33, "electron_affinity_eV": 4.68, "gap_at_face_eV": 1.65, "tensile_surface_stress_averaged_over_directions_N_per_m": 0.4, "outer_atoms_move_out_from_slab_middle_A": {"O": 0.1, "Fe": -0.32}, "moment_within_spheres_of_topmost_atoms_μB": {"Fe": 3.1}, "their_moment_within_spheres_in_the_crystal_μB": {"Fe": 3.47}}, "ground_state": {"method": "r²SCAN+U", "program": "dft", "energy_above_hull_meV_per_atom": 0, "magnetic_order": "antiferromagnetic"}, "notes_on_the_results": {"notes": ["Relaxing moves Fe atoms by up to 1.5 Å, so the values are of a face that has rearranged, and may no longer end as it was cut.", "A calculation of the band edges in HSE06 failed.", "In the slab's middle, the orbitals that have a U started from the crystal's own filling. Near its faces they went on from a thinner slab's, which had started from that too. The free atoms were slightly shaken. Some or all of the outer Fe ions ended in another filling than the crystal's. The outer ions' other fillings weren't searched, and one may lie lower.", "The remaining notes are on the crystal's structure and ground state.", "The crystal's structure is within 0.1 Å of space group Fd-3m.", "The crystal's relaxation began in space group Fd-3m with 14 atoms in the primitive cell, and didn't keep that symmetry.", "Learned potentials relaxed some other structures of this formula and put them higher, and DFT didn't calculate them, so one may still be lower.", "The lowest calculated mixture of competing phases rests on the fitted energy of Fe, with which that metal's compounds are usually off by 0.1 eV for each of its atoms, and seldom by over 0.3. Alloys and other metal-rich compounds of Fe are left out in r²SCAN+U, and one of them might lower the mixture."]}, "run_times": {"this_property": ["The learned potential PET-OMat, first guess at the structure, which DFT may not use (28 atoms): 8 s on 4 vCPUs (Intel Xeon).", "The learned potential PET-OMat, screening and relaxations of candidate slabs, 4 runs: from 91 s (at most 96 atoms, 1 face) to 7.9 min (at most 200 atoms, 7 faces) on 16 vCPUs (AMD EPYC), summing to 16 min.", "r²SCAN+U single point, 28 runs (spin-polarised): from 18 s (28 atoms, 54 k-points) to 31 min (140 atoms, 8 k-points, cell with vacuum) on 16 vCPUs (AMD EPYC), summing to 2.7 h.", "r²SCAN+U single point, 2 runs (140 atoms, spin-polarised, cell with vacuum): 63 min (49 k-points) and 1.9 h (60 k-points) on 32 vCPUs.", "r²SCAN+U relaxation in a fixed cell, 16 runs (spin-polarised): from 84 s (28 atoms, 40 k-points, 5 steps) to 23 min (84 atoms, 6 k-points, cell with vacuum, 13 steps) on 16 vCPUs (AMD EPYC), summing to 2.6 h.", "r²SCAN+U single point with band energies, 6 runs (spin-polarised): from 15 s (28 atoms, 30 k-points, bands at 1 k-point) to 20 min (140 atoms, 16 k-points, bands at 20 k-points, cell with vacuum) on 16 vCPUs (AMD EPYC), summing to 62 min.", "HSE06 single point with band energies (28 atoms, 30 k-points, bands at 3 k-points, spin-polarised): 2.8 min on 16 vCPUs (AMD EPYC).", "PBEsol+U single point, 2 runs (28 atoms, 8 k-points, spin-polarised): 8 to 13 s each on 4 vCPUs (Intel Xeon).", "PBEsol+U search for the lowest filling of the orbitals (28 atoms, 8 k-points, spin-polarised, light settings): 75 s on 4 vCPUs (Intel Xeon).", "HSE06 single point with band energies (28 atoms, 30 k-points, bands at 3 k-points, spin-polarised): 12 min on 16 vCPUs (AMD EPYC).", "HSE06 single point, with its SCF unconverged, 2 runs (84 atoms, 4 k-points, spin-polarised, cell with vacuum): 24 to 35 min each on 32 vCPUs (AMD EPYC).", "HSE06 single point, with its SCF unconverged, 4 runs (56 atoms, 9 k-points, spin-polarised, cell with vacuum): 9.7 to 21 min each on 16 vCPUs (AMD EPYC), summing to 61 min.", "r²SCAN+U single point (84 atoms, 100 k-points, spin-polarised, cell with vacuum): 3.4 h on 32 vCPUs (Intel Xeon).", "Together these used 358 vCPU-hours.", "These runs were for 7 cuts of its faces together."]}}